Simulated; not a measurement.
{"material": "amorphous SiO₂/largely crystalline HfO₂ with an oxide layer of 50% Dy and 50% Ra, at 3.6×10¹⁴ cations/cm²", "family": "thinner and thicker dipole layers between amorphous silica and largely crystalline hafnia", "design": {"dopant": "Ra", "codopant": "Dy", "share": 50, "cations": 4}, "added_cations_1e14_per_cm2": {"Dy": 1.81, "Ra": 1.81}, "method": "Learned potentials made this structure. NEP89 quenched the two films, and PET-MAD relaxed them, and then, with every mass set to 25 u, melted the middle of the stack at 5000 K, held it at 3200 K for 4.5 ps, cooled it to 1400 K in 9 ps and then to 100 K, and relaxed it. r²SCAN in our DFT code at 500 eV (PAW, Γ point, dipole correction) then relaxed it for up to 12 steps, towards 0.12 eV/Å. Atoms tagged 0 stayed where the potentials put them, and those tagged 2 moved as one body. The undoped stacks' and crystalline oxides' values were calculated beforehand in our DFT code, with the same PAW files. A threshold shift is the vacuum step of a blank, which is the same stack with a layer of HfO₂, less this stack's. The learned potential is poor for open 4f shells, so it melted Y in place of Dy, and only the DFT relaxation tells the two apart. There Dy is trivalent, with its 4f electrons held in the core, so their levels are left out of the gap. The blank's layer has as many cations as this one. What HSE06 adds to the blank is taken from a blank with eight. No cell was tested for whether bonds still join the silica to the hafnia.", "check_against_measurements": "At this dose the method failed its check. With La, Al and Y, mean shifts from the blank were 0.165 V off, where predicting no shift gives 0.166, though the three came out in the measured order. From the stack with no layer, which wasn't the check's zero, they were 0.05 V off. The measured values were interpolated or scaled from other doses, and the other elements and quantities are unchecked at this one. Measured with Dy alone, in other stacks: about −0.25 V from a 1 nm cap, of which an unknown share reached the interface (Van Elshocht et al., Journal of Vacuum Science and Technology B 27, 209, 2009). No measured shift was compared for Ra.", "limits": "There is no silicon channel, gate metal or fixed charge, and the layer was put at the interface by hand. The potentials have no explicit long-range electrostatics. PET-MAD's energies favour large dipoles more than r²SCAN's do, so it probably exaggerates differences between layers. The slab's free faces can set its gap. The melt's height is fixed by an assumed volume for each oxide, which the added thickness mostly repeats.", "note": "This is one small glass. Its step scatters from glass to glass by 0.6 to 1.2 V, depending on the layer, so only the mean of many is a prediction. A state's shares are as our DFT code divides it among the atoms, and another division would give other shares.", "caution": "Some of these results are doubtful; see the notes after them.", "zero_of_the_shifts": "The blank only adds HfO₂ to HfO₂, which should shift nothing, yet its vacuum step lies 0.21 ± 0.05 V from that of the stack with no layer, for an unknown cause. So the zero of these shifts is unsure by about that much, and those from the blank were mostly more negative than the measured ones.", "threshold_shift_of_all_cells_V": {"mean": -0.518, "standard_error": 0.079, "cells": 128, "mean_from_the_stack_with_no_layer": -0.305}, "r2SCAN": {"vacuum_step_hafnia_less_silica_eV": -1.095, "slab_gap_eV": 4.125, "highest_filled_state_shares": {"O": 0.94, "Si": 0.0, "Hf": 0.05, "Ra": 0.0, "Dy": 0.0}, "lowest_empty_state_shares": {"O": 0.4, "Si": 0.0, "Hf": 0.6, "Ra": 0.0, "Dy": 0.0}, "threshold_shift_V": -0.572, "largest_force_left_eV_per_angstrom": 0.103, "dopants": {"Dy": {"effective_coordination_number": 4.22, "oxygen_bond_angstrom": 2.205, "share_of_its_oxygens_on_Si": 0.5, "share_of_its_oxygens_on_Hf": 0.62}, "Ra": {"effective_coordination_number": 6.27, "oxygen_bond_angstrom": 2.797, "share_of_its_oxygens_on_Si": 0.38, "share_of_its_oxygens_on_Hf": 0.62}}, "Si_O_Si_bridges": 44, "oxygens_on_one_Si": 8, "O_O_bonds": 0}, "structure_from_the_learned_potentials": {"cell_angstrom": [10.5, 10.5, 28.0], "elements": "O O O Si O O Si O O Si Si Si O O Si Si O Si O Si O Si Si Si O O Si O Si O O O Si Si O O Si O O Si O O Si O O O O O O O O O O Si O Si Si O O Si O O O O O O O O Si O O O O O O O Hf Hf Hf Hf Hf Hf O Hf O Hf O O O O Hf O Hf O O O Hf O O Hf O O O O O O Hf Hf O O O O Hf Hf O O O O O O O O O O Hf O O O O O Hf Hf Hf Hf O Hf O Hf O O O O O Hf Ra O O O Dy Ra O Dy O", "tags": "100100001000001110111101111100100010100001000010111100110001100001110101211222212111111212221122221122111111212121212111212221212211222212121221111111111", "positions_angstrom": [[1.002, 10.38, 12.934], [1.394, 6.51, 7.642], [8.62, 4.161, 5.385], [0.443, 6.316, 11.193], [8.257, 10.079, 8.925], [5.277, 7.773, 5.857], [3.845, 8.242, 6.425], [9.301, 0.424, 6.823], [8.473, 1.428, 10.803], [4.896, 7.31, 9.135], [1.675, 0.043, 9.01], [8.517, 4.153, 8.513], [9.757, 8.275, 7.556], [2.667, 0.768, 7.973], [8.143, 10.407, 10.504], [7.838, 2.926, 10.753], [5.215, 2.251, 12.672], [6.628, 7.547, 6.711], [4.216, 5.999, 9.843], [1.438, 0.995, 11.892], [4.046, 2.078, 10.118], [8.423, 9.823, 15.13], [4.367, 3.67, 6.428], [6.007, 8.749, 11.657], [9.164, 9.448, 11.349], [0.059, 4.755, 11.268], [10.097, 3.591, 12.334], [9.957, 7.1, 12.295], [2.022, 5.938, 6.26], [6.277, 7.185, 8.278], [7.279, 7.737, 11.964], [3.202, 4.806, 6.293], [3.911, 0.792, 6.963], [8.727, 9.536, 7.474], [6.442, 2.632, 9.908], [3.847, 7.892, 8.028], [8.79, 8.236, 12.362], [3.892, 2.138, 6.005], [4.679, 3.568, 8.017], [0.535, 7.675, 8.363], [0.061, 2.708, 6.554], [8.459, 3.379, 12.226], [7.195, 4.681, 6.055], [7.486, 8.92, 6.643], [1.434, 8.998, 8.607], [0.747, 5.16, 5.543], [8.633, 8.737, 13.931], [3.81, 9.864, 6.182], [0.075, 7.028, 9.783], [6.668, 10.152, 11.148], [5.237, 9.064, 13.066], [2.84, 1.688, 12.423], [7.202, 4.192, 7.593], [10.064, 4.243, 6.204], [7.037, 0.186, 15.026], [3.584, 5.746, 11.352], [5.148, 2.332, 8.946], [7.341, 6.294, 5.994], [0.371, 0.977, 8.809], [4.012, 2.572, 11.654], [1.948, 0.201, 10.574], [2.702, 7.331, 5.67], [9.688, 4.899, 7.656], [8.979, 2.593, 8.63], [5.714, 4.137, 5.577], [2.056, 6.379, 11.45], [3.467, 4.118, 11.645], [8.182, 4.414, 10.045], [9.943, 1.676, 7.678], [4.528, 6.331, 12.486], [5.21, 1.019, 7.959], [5.113, 8.305, 10.392], [10.104, 0.943, 22.615], [1.073, 7.896, 14.833], [10.1, 9.835, 18.922], [1.355, 3.336, 20.599], [3.108, 4.753, 21.08], [1.355, 2.09, 22.187], [8.361, 7.335, 22.19], [1.251, 9.726, 14.77], [6.607, 4.754, 21.08], [8.406, 3.152, 18.492], [9.873, 0.083, 15.264], [8.484, 8.326, 18.508], [3.334, 5.934, 15.207], [3.176, 0.552, 17.163], [5.0, 6.927, 17.149], [8.366, 8.584, 20.608], [6.572, 4.391, 18.96], [1.357, 5.864, 20.8], [10.108, 9.999, 21.093], [1.359, 8.585, 20.607], [1.323, 3.349, 18.445], [10.096, 4.463, 18.975], [10.111, 8.631, 22.57], [3.106, 8.633, 22.563], [8.356, 2.088, 22.185], [3.105, 3.386, 22.555], [1.39, 9.766, 16.967], [6.596, 5.474, 17.008], [10.106, 3.384, 22.56], [4.856, 0.615, 20.796], [10.215, 7.386, 18.021], [10.219, 2.045, 18.755], [6.624, 9.568, 18.854], [6.806, 6.205, 15.185], [4.76, 8.405, 18.456], [3.278, 5.683, 17.168], [4.858, 5.868, 20.792], [3.153, 9.771, 18.901], [6.604, 3.384, 22.551], [3.133, 2.003, 18.573], [3.105, 10.001, 21.089], [6.578, 0.472, 17.251], [3.111, 6.19, 22.608], [7.347, 6.86, 18.216], [8.359, 0.611, 20.801], [1.541, 4.63, 16.878], [6.534, 1.858, 18.709], [3.142, 4.515, 18.965], [3.106, 0.945, 22.611], [2.868, 7.286, 18.371], [1.354, 0.613, 20.802], [4.854, 3.341, 20.597], [6.606, 10.002, 21.089], [8.396, 1.434, 17.128], [6.608, 6.191, 22.608], [8.186, 4.249, 16.861], [8.362, 3.336, 20.599], [8.359, 5.864, 20.796], [10.257, 0.692, 17.336], [4.89, 3.05, 18.504], [4.855, 2.091, 22.181], [4.86, 7.337, 22.187], [10.107, 6.189, 22.613], [10.108, 4.751, 21.085], [4.943, 1.622, 16.647], [1.358, 7.336, 22.191], [4.835, 4.323, 16.929], [6.609, 8.633, 22.56], [4.851, 9.658, 16.929], [4.858, 8.59, 20.604], [6.604, 0.944, 22.609], [1.276, 8.453, 18.524], [2.456, 3.541, 14.546], [0.394, 2.233, 11.818], [1.376, 1.825, 16.779], [8.224, 9.235, 16.665], [5.054, 0.556, 14.027], [9.862, 5.993, 15.464], [0.071, 4.015, 13.804], [4.999, 7.038, 14.405], [3.094, 0.184, 15.052]]}, "structure_after_r2SCAN": {"cell_angstrom": [10.5, 10.5, 28.0], "elements": "O O O Si O O Si O O Si Si Si O O Si Si O Si O Si O Si Si Si O O Si O Si O O O Si Si O O Si O O Si O O Si O O O O O O O O O O Si O Si Si O O Si O O O O O O O O Si O O O O O O O Hf Hf Hf Hf Hf Hf O Hf O Hf O O O O Hf O Hf O O O Hf O O Hf O O O O O O Hf Hf O O O O Hf Hf O O O O O O O O O O Hf O O O O O Hf Hf Hf Hf O Hf O Hf O O O O O Hf Ra O O O Dy Ra O Dy O", "tags": "100100001000001110111101111100100010100001000010111100110001100001110101211222212111111212221122221122111111212121212111212221212211222212121221111111111", "positions_angstrom": [[1.076, 10.398, 12.932], [1.394, 6.51, 7.642], [8.62, 4.161, 5.385], [0.472, 6.309, 11.179], [8.257, 10.079, 8.925], [5.277, 7.773, 5.857], [3.845, 8.242, 6.425], [9.301, 0.424, 6.823], [8.464, 1.436, 10.787], [4.896, 7.31, 9.135], [1.675, 0.043, 9.01], [8.517, 4.153, 8.513], [9.757, 8.275, 7.556], [2.667, 0.768, 7.973], [8.159, 10.412, 10.498], [7.838, 2.934, 10.745], [5.231, 2.274, 12.642], [6.628, 7.547, 6.711], [4.215, 5.997, 9.808], [1.455, 1.011, 11.866], [4.038, 2.104, 10.108], [8.61, 9.944, 15.074], [4.367, 3.67, 6.428], [6.036, 8.747, 11.657], [9.208, 9.46, 11.313], [0.074, 4.754, 11.255], [10.122, 3.561, 12.304], [10.01, 7.116, 12.292], [2.022, 5.938, 6.26], [6.277, 7.185, 8.278], [7.332, 7.769, 12.004], [3.202, 4.806, 6.293], [3.911, 0.792, 6.963], [8.727, 9.536, 7.474], [6.44, 2.643, 9.904], [3.847, 7.892, 8.028], [8.858, 8.272, 12.356], [3.892, 2.138, 6.005], [4.679, 3.568, 8.017], [0.535, 7.675, 8.363], [0.061, 2.708, 6.554], [8.477, 3.378, 12.205], [7.195, 4.681, 6.055], [7.486, 8.92, 6.643], [1.434, 8.998, 8.607], [0.747, 5.16, 5.543], [8.796, 8.808, 13.917], [3.81, 9.864, 6.182], [0.079, 7.019, 9.775], [6.695, 10.154, 11.152], [5.291, 9.111, 13.069], [2.82, 1.762, 12.378], [7.202, 4.192, 7.593], [10.064, 4.243, 6.204], [7.265, 0.355, 14.927], [3.625, 5.785, 11.339], [5.148, 2.332, 8.946], [7.341, 6.294, 5.994], [0.371, 0.977, 8.809], [4.018, 2.611, 11.64], [1.97, 0.195, 10.563], [2.702, 7.331, 5.67], [9.688, 4.899, 7.656], [8.979, 2.593, 8.63], [5.714, 4.137, 5.577], [2.083, 6.392, 11.43], [3.532, 4.17, 11.66], [8.176, 4.424, 10.036], [9.943, 1.676, 7.678], [4.615, 6.447, 12.379], [5.21, 1.019, 7.959], [5.154, 8.319, 10.375], [10.333, 1.146, 22.511], [1.458, 7.986, 14.904], [10.262, 10.003, 18.827], [1.584, 3.539, 20.495], [3.337, 4.956, 20.976], [1.584, 2.293, 22.083], [8.59, 7.538, 22.086], [1.484, 9.818, 14.768], [6.836, 4.957, 20.976], [8.631, 3.391, 18.388], [10.076, 0.15, 15.247], [8.632, 8.507, 18.448], [3.558, 5.858, 15.027], [3.406, 0.705, 17.146], [5.084, 7.175, 16.785], [8.595, 8.787, 20.504], [6.794, 4.649, 18.881], [1.586, 6.066, 20.696], [10.337, 10.202, 20.989], [1.588, 8.788, 20.503], [1.536, 3.533, 18.357], [10.334, 4.665, 18.898], [10.34, 8.834, 22.466], [3.335, 8.836, 22.459], [8.585, 2.291, 22.081], [3.334, 3.589, 22.451], [1.592, 9.946, 16.938], [6.76, 5.76, 16.98], [10.334, 3.587, 22.456], [5.085, 0.818, 20.692], [10.321, 7.556, 17.976], [10.418, 2.241, 18.687], [6.877, 9.898, 18.798], [7.055, 6.362, 15.134], [5.084, 8.525, 18.299], [3.444, 5.843, 16.99], [5.087, 6.07, 20.688], [3.402, 9.927, 18.813], [6.833, 3.588, 22.447], [3.368, 2.189, 18.514], [3.334, 10.204, 20.985], [6.813, 0.718, 17.173], [3.34, 6.394, 22.504], [7.056, 7.341, 18.297], [8.588, 0.814, 20.697], [1.711, 4.792, 16.79], [6.781, 2.131, 18.603], [3.371, 4.716, 18.842], [3.335, 1.148, 22.507], [3.077, 7.466, 18.212], [1.583, 0.816, 20.698], [5.083, 3.544, 20.493], [6.835, 10.205, 20.984], [8.629, 1.688, 17.003], [6.837, 6.394, 22.504], [8.413, 4.614, 16.857], [8.591, 3.539, 20.495], [8.588, 6.067, 20.692], [10.462, 0.884, 17.277], [5.103, 3.266, 18.409], [5.084, 2.294, 22.077], [5.088, 7.54, 22.082], [10.336, 6.392, 22.508], [10.337, 4.954, 20.981], [5.146, 1.822, 16.587], [1.587, 7.539, 22.087], [5.094, 4.556, 16.857], [6.838, 8.836, 22.456], [5.13, 9.864, 16.853], [5.086, 8.792, 20.5], [6.833, 1.147, 22.505], [1.467, 8.577, 18.429], [2.547, 3.487, 14.542], [0.37, 2.202, 11.73], [1.594, 1.985, 16.749], [8.354, 9.39, 16.61], [5.235, 0.616, 14.022], [10.036, 6.094, 15.243], [0.113, 3.943, 13.765], [5.175, 7.07, 14.336], [3.278, 0.346, 15.023]]}, "notes_on_the_results": {"known_limit": "Where our DFT code holds a lanthanide's 4f shell in the core, it uses pslibrary's PAW files with an added f projector. That projector was set by agreement with VASP, so a repeat in VASP isn't wholly independent. "}, "run_times": ["melt and quench of 2 cells with the learned potential PET-MAD, 64 runs (153 atoms): 2,595 to 5,361 s each on 4 vCPUs (AMD EPYC, Intel Xeon).", "r²SCAN relaxation in our DFT code, 128 runs (153 atoms): 208 to 2,687 s each on 16 vCPUs (AMD EPYC, Intel Xeon).", "HSE06 single point in our DFT code, 4 runs (153 atoms): 413 to 945 s each on 16 vCPUs (AMD EPYC, Intel Xeon)."]}